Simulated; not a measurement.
{"formula": "Sb2S", "space_group": "P-3m1", "property": "Bader charges", "method": {"name": "r²SCAN+rVV10, with Bader's analysis of the density", "program": "our DFT code", "known_error": "In our tests on over 100 crystals, our DFT code's and VASP's mean charges of an element differed by 0.01 e in the median, and by about 0.3 e at most, in perchlorates, where our DFT code's match a calculation with all the electrons."}, "notes": ["Sites are numbered by element in the order of the structure's list, and are given only where an element's atoms differ by 0.05 e or more.", "A Bader charge is not an oxidation state: in a salt it's usually smaller, and in an alloy it also counts how the atoms share the space.", "Our own script averages the atoms' charges, and gives any maximum of the density on a bond between two like atoms of a non-metal or metalloid to those atoms.", "Electrons between the atoms, as in an electride, count as an atom's unless the density has a maximum there.", "The values leave out spin–orbit coupling."], "caution": "The crystal's structure or ground state is in some doubt; see the notes after the results.", "structure": {"cell": {"a": 4.096, "c": 16.978}, "sites": [["Sb", "2c", 0, 0, 0.3291], ["Sb", "2d", "1/3", "2/3", 0.0988], ["Sb", "2d", "1/3", "2/3", 0.4234], ["S", "1a", 0, 0, 0], ["S", "2d", "1/3", "2/3", 0.8224]], "relaxed_in": "r²SCAN+rVV10", "starting_structure": "a calculated one from the Alexandria database"}, "values": {"mean_charges_e": {"Sb": 0.43, "S": -0.86}, "charges_of_unlike_sites_e": {"Sb1": 0.13, "Sb2": 1.17, "Sb3": -0.02, "S1": -0.92, "S2": -0.83}, "mean_basin_volumes_Å3": {"Sb": 27.9, "S": 26.4}}, "ground_state": {"method": "r²SCAN+rVV10", "program": "our DFT code", "energy_above_hull_meV_per_atom": 66, "magnetic_order": "none"}, "notes_on_the_results": {"notes": ["The remaining notes are on the crystal's structure and ground state.", "The ground state's bands, in r²SCAN+rVV10, touch or overlap only slightly, and that functional can close a real gap."]}, "run_times": {"this_property": ["Our DFT code, r²SCAN+rVV10 single point with Bader charges (9 atoms, 225 k-points): 24 s on 4 vCPUs (Intel Xeon)."]}}